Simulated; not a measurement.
{"title": "HBr splitting its H–Br bond, from starts over Zr and O, on bare monoclinic ZrO₂(-111)", "sort": "an etchant's dissociation", "process": "chemical etching, by neutral molecules or atoms in a vacuum, with no ions, light or solvent", "equation": "the surface + HBr(g) → Br (on 1 Zr) + H (on 1 O)", "notation": "A star marks an atom that is bound to the rest of the solid, a dot a dangling bond, and (g) one molecule or atom in the gas.", "surface": "bare monoclinic ZrO₂(-111).", "molecules": ["HBr, hydrogen bromide"], "series": [{"series": "A molecule parts over two of the surface's atoms (the proton's relay: none; the surface: bare monoclinic ZrO₂(-111); the atoms to which its halves are drawn: Zr and O)", "what_changes": "the etchant", "here": "HBr"}, {"series": "A molecule parts over two of the surface's atoms (the etchant: HBr; the proton's relay: none; the atoms to which its halves are drawn: a cation and O)", "what_changes": "the surface and its site", "here": "bare monoclinic ZrO₂(-111); Zr and O"}, {"series": "A molecule parts over two of the surface's atoms (the etchant: HBr; the proton's relay: none; the surface: bare monoclinic ZrO₂(-111); the atoms to which its halves are drawn: Zr and O; the earlier steps' gas: HBr)", "what_changes": "the number of earlier steps on that atom", "here": "0"}], "method": {"slab": "The slab was cut from the bulk crystal, with 3 trilayers, of which the lowest is held. Its back is bare and relaxed. For this record DFT relaxed all but the 36 held atoms of the slab's 108 (Zr₃₆O₇₂), in a periodic cell of 11.97 by 12.18 Å at 114° (1.33 nm²) that is 25 Å high.", "dft": "Plane-wave PAW DFT, with a cutoff of 540 eV (around which the plane waves fade out), the Γ point alone, Gaussian smearing of 0.01 eV and a dipole correction. Each gas is one molecule in a box, at the same cutoff. Structures were converged on r²SCAN+rVV10's own forces, to 0.03 eV/Å unless a doubt says otherwise, by our optimiser, in which a learned potential only chooses the next point. Each energy is then a single point with a search for lower electronic states, magnetic ones included. The values in HSE06-D3(BJ), rev-vdW-DF2, RPBE and ωB97M-V are such single points on r²SCAN+rVV10's structures, and not those methods' own minima or saddles. RPBE has no dispersion term, so can put a state that dispersion binds, as it does a large adsorbed molecule, far too high.", "search": "Paths were searched with the potential PET-MAD (PET-MAD-S 1.6, learned from r²SCAN without spin), with D3(BJ) added. From 15 choices of reacting atoms it relaxed 80 poses with the bonds half made, tried to climb from 16 of them to saddles, and drove the bonds from 10 other starts, and found 10 paths, repeats included. The choices were of these sorts: over two bonded atoms; over two atoms that aren't bonded. One of the lowest paths was then tried in DFT. A lower path, or another reaction altogether, may exist. Any barrier between the gas and the path's start wasn't searched for in DFT. Beside those counts, a second search from 36 new starts, with another learned potential, offered DFT no further path.", "zero_point_terms": "They are harmonic, from the vibrations of 12 atoms at and around the reacting bonds, with all the others held."}, "known_errors": ["This sort of step hasn't been checked against measurements. Where 17 saddles from the same search were set against experiments, mostly for small molecules on silicon and metals, r²SCAN+rVV10's energy from the gas was off by 0.38 eV on average (70% of their mean size), and too low in 16.", "In a random 44 steps with a whole barrier, a harder search from another seed moved that by a mean 0.04 eV (3%), and lowered no highest saddle by over 0.05 eV, but in two it found only a barrier 0.3 or 0.5 eV (5 or 48%) higher. Of eight with a partial or stray path, it lowered one by 1.05 eV (75% of those barriers' mean). Of 11 with no barrier, it gave a saddle in one. ", "Energies are electronic ones, extrapolated to no smearing, with no zero-point, thermal or entropy terms and no spin–orbit coupling. They hold for this slab and coverage, and the slab's size wasn't varied for this case."], "reacting_bonds": {"mechanism_searched": "The molecule's Br is drawn towards Zr, but may end elsewhere. Its H is drawn towards O, but may end elsewhere.", "site_and_mechanism": "over two atoms that aren't bonded", "bonds_to_break": ["Br109–H110"], "pairs_that_the_search_drew_together": ["Zr88–Br109", "O106–H110"]}, "outcome": "No barrier was found along this path. DFT followed it downhill to the reacted state. It starts 0.30 eV below the reactants apart, with the gas's nearest atom 2.5 Å from one of the surface's.", "values": [{"quantity": "barrier from the path's start to its end", "definition": "No saddle was found, in r²SCAN+rVV10. The other methods didn't test that.", "eV": {"r²SCAN+rVV10": 0.0}}, {"quantity": "reaction energy", "definition": "The energy of the path's end less that of the reactants apart. It's negative where the step releases energy. The product is the minimum in which this path ends, and may not be the lowest.", "eV": {"r²SCAN+rVV10": -2.15, "HSE06-D3(BJ)": -2.28, "rev-vdW-DF2": -1.87, "RPBE": -1.24, "ωB97M-V": -2.22}, "agreement": "The slab's 4 methods with dispersion agree on the sign, and span 0.41 eV, or 19% of r²SCAN+rVV10's value. RPBE, without dispersion, has the same sign as r²SCAN+rVV10.", "zero_point_term_to_add_eV": {"r²SCAN+rVV10": 0.15}}], "notes": ["A separate search over sites and conformers found no product of this equation alone that lies more than 0.05 eV below this path's."], "states": {"about": "All of these are r²SCAN+rVV10's, unless a key names another method. An atom's number is its place in the cell, and a bonded neighbour is any atom within about 1.3 times the sum of the covalent radii, which at a saddle can be a mere contact. Energies count from the surface before the step, with any arriving gas far away. Stiff vibrations are the harmonic ones above 1300 cm⁻¹, of the atoms around the reacting bonds alone. A slab's gap and edges are those of the whole thin slab at its k-points, surface states and underside included, so they aren't the material's own. Where a molecule has no bound empty level, its LUMO is a state of its box. The dipole is the whole cell's, and is positive where its positive end is on top.", "in_order": [{"state": "the surface before the step", "is": "a minimum", "bonded_neighbours_Å": {"Zr88": "O96 2.06, O101 2.11, O77 2.12, O67 2.12, O79 2.12, O86 2.16", "O106": "Zr82 1.98, Zr99 1.98"}, "bader_charges_e": {"Zr88": 2.65, "O106": -1.21}, "gap_eV": {"r²SCAN+rVV10": 4.17, "HSE06-D3(BJ)": 5.26}, "band_edges_from_the_vacuum_eV": {"r²SCAN+rVV10": {"highest_filled": -6.88, "lowest_empty": -2.71}, "HSE06-D3(BJ)": {"highest_filled": -7.57, "lowest_empty": -2.31}}, "dipole_e_Å": 0.0}, {"state": "the arriving gas", "is": "a molecule of HBr", "lengths_Å": {"Br109–H110": 1.42}, "stiff_vibrations_per_cm": [2637], "bonded_neighbours_Å": {"Br109": "H110 1.42", "H110": "Br109 1.42"}, "bader_charges_e": {"Br109": -0.13, "H110": 0.13}, "homo_lumo_gap_eV": {"r²SCAN+rVV10": 6.8, "HSE06-D3(BJ)": 7.31}}, {"state": "the path's start", "is": "no minimum, but the point from which DFT's free relaxation began, as the potential's search placed it", "energy_eV": -0.3, "lengths_Å": {"Br109–H110": 1.43, "Zr88–Br109": 4.66, "O106–H110": 2.45}}, {"state": "the path's end", "is": "a minimum", "energy_eV": -2.15, "lengths_Å": {"Br109–H110": 2.49, "Zr88–Br109": 2.68, "O106–H110": 0.97}, "stiff_vibrations_per_cm": [3563], "bonded_neighbours_Å": {"Zr88": "O96 2.11, O77 2.13, O79 2.14, O86 2.16, O101 2.18, O67 2.28, Br109 2.68", "O106": "H110 0.97, Zr99 2.15, Zr82 2.20", "Br109": "Zr88 2.68", "H110": "O106 0.97"}, "bader_charges_e": {"Zr88": 2.62, "O106": -1.3, "Br109": -0.69, "H110": 0.6, "sum over the atoms from the gas": -0.1}, "gap_eV": {"r²SCAN+rVV10": 3.69, "HSE06-D3(BJ)": 4.6}, "dipole_e_Å": -0.3}]}, "structures": {"about": "Positions in Å of the reacting groups and the atoms that hold them, with the vacuum along +z. The minima and saddles are r²SCAN+rVV10's. The slab is periodic in its plane, so two bonded atoms may be printed a cell apart.", "the path's start": "O67 1.65 5.68 11.30; O77 3.25 7.35 12.66; O79 2.46 3.75 12.87; Zr82 1.44 1.84 13.39; O86 0.89 7.57 13.67; Zr88 2.04 5.77 13.39; O96 0.10 5.23 13.87; Zr99 -1.19 3.55 13.92; O101 3.91 5.36 14.27; O106 0.35 2.69 14.84; Br109 1.60 4.61 17.88; H110 1.11 3.62 16.98", "the path's end": "O67 1.66 5.68 11.28; O77 3.23 7.32 12.71; O79 2.43 3.74 12.89; Zr82 1.52 1.76 13.28; O86 0.85 7.56 13.59; Zr88 2.04 5.75 13.52; O96 0.02 5.15 13.56; Zr99 -1.27 3.58 13.83; O101 4.09 5.31 14.10; O106 0.39 2.73 14.90; Br109 1.73 5.58 16.18; H110 0.88 3.36 15.47"}, "run_times": ["search for the step's paths with the learned potential PET-MAD and D3(BJ) (110 atoms): 1,754 s on 16 vCPUs (AMD EPYC).", "starts for a second search with the learned potential PET-MAD and D3(BJ) (110 atoms): 328 s on 8 vCPUs (AMD EPYC).", "searches for saddles and their ends with a learned potential, and not DFT (110 atoms): 11 s on one shared H100.", "r²SCAN+rVV10 relaxation, with the learned potential PET-MAD choosing the steps, 4 runs (108 to 110 atoms): 35 to 75 s each on 16 vCPUs (AMD EPYC, Intel Xeon).", "r²SCAN+rVV10 single point, with a search for lower electronic states, 6 runs (108 to 110 atoms): 58 to 242 s each on 16 vCPUs (AMD EPYC, Intel Xeon).", "r²SCAN+rVV10 relaxation of a molecule in the DFT code, with the learned potential PET-MAD choosing the steps (2 atoms): 13 s on 8 vCPUs (AMD EPYC).", "r²SCAN+rVV10 single point of a molecule in the DFT code, with a search for lower electronic states (2 atoms): 16 s on 8 vCPUs (AMD EPYC).", "r²SCAN+rVV10 search for saddles and their ends in the DFT code, with the learned potential PET-MAD choosing the steps (110 atoms): 252 s on 16 vCPUs (Intel Xeon).", "search for the lowest product with the learned potential PET-MAD and D3(BJ) (110 atoms): 498 s on 16 vCPUs (AMD EPYC).", "rev-vdW-DF2 single point of a molecule in the DFT code, with a search for lower electronic states (2 atoms): 11 s on 8 vCPUs (AMD EPYC).", "RPBE single point of a molecule in the DFT code, with a search for lower electronic states (2 atoms): 6 s on 8 vCPUs (AMD EPYC).", "HSE06-D3(BJ) single point of a molecule in the DFT code, with a search for lower electronic states (2 atoms): 13 s on 8 vCPUs (AMD EPYC).", "ωB97M-V single point of a molecule in the DFT code, with a search for lower electronic states (2 atoms): 33 s on 8 vCPUs (AMD EPYC).", "rev-vdW-DF2 single point, with a search for lower electronic states, 2 runs (108 to 110 atoms): 33 to 85 s each on 16 vCPUs (AMD EPYC).", "RPBE single point, with a search for lower electronic states, 2 runs (108 to 110 atoms): 24 to 51 s each on 16 vCPUs (AMD EPYC).", "HSE06-D3(BJ) single point, with a search for lower electronic states, 2 runs (108 to 110 atoms): 19 s each on one H200.", "ωB97M-V single point, with a search for lower electronic states, 2 runs (108 to 110 atoms): 39 s each on one H200.", "r²SCAN+rVV10 force constants by finite differences in the DFT code, 2 runs (108 to 110 atoms): 973 to 1,003 s each on 16 vCPUs (Intel Xeon).", "r²SCAN+rVV10 force constants by finite differences in the DFT code (2 atoms): 20 s on 8 vCPUs (AMD EPYC)."]}